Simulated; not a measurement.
{"formula": "C9H14F6N3P", "space_group": "P-1", "property": "refractive index and optical absorption", "method": {"name": "r²SCAN+rVV10 by independent particles, moved to HSE06's gap, without excitons, local fields, phonons or spin–orbit coupling", "program": "dft", "known_error": "In our tests on three crystals of molecules or rare-gas atoms the refractive index was 6 to 9% too high, partly because their relaxed cells are denser than the measured ones."}, "notes": ["The onsets rest on HSE06's gap, which is too narrow in such crystals, and leave out excitons, which lower a real edge and so take back much of that error, or reverse it. In our two tests, that gap lay 0.3 and 0.4 eV above the measured edge of absorption.", "Coordinates of k are in the reciprocal axes of the conventional cell.", "The remaining notes are on the crystal's structure and ground state.", "In a crystal of molecules, the gap in r²SCAN+rVV10 was typically 35 to 45% narrower than by G₀W₀ in our tests."], "values": {"refractive_index_at_long_wavelengths": 1.57, "electronic_permittivity": 2.46, "refractive_index_at_589_nm": 1.59, "refractive_index_at_589_nm_by_polarisation": {"at 14° from a": 1.54, "at 25° from b": 1.6, "at 44° from c": 1.61}, "birefringence_at_long_wavelengths": 0.069, "birefringence_at_589_nm": 0.075, "abbe_number": 50, "onset_of_direct_absorption_at_1_per_μm_eV": 5.78, "onset_above_band_gap_eV": 0.02, "onset_of_direct_absorption_at_10_per_μm_eV": 6.01, "direct_absorption_at_589_nm_per_μm": 0, "efficiency_of_an_ideal_solar_cell_0.5_μm_thick_by_direct_absorption_percent": 0.0}, "structure": {"cell": {"a": 8.34, "b": 8.661, "c": 9.305, "alpha": 74.78, "beta": 66.64, "gamma": 77.41}, "sites": [["C", "2i", 0.0921, 0.2022, 0.2786], ["C", "2i", 0.0773, 0.8547, 0.6288], ["C", "2i", 0.1213, 0.2489, 0.1005], ["C", "2i", 0.3043, 0.2986, 0.0032], ["C", "2i", 0.2977, 0.5012, 0.7553], ["C", "2i", 0.3054, 0.4918, 0.6092], ["C", "2i", 0.3494, 0.2424, 0.7408], ["C", "2i", 0.358, 0.262, 0.4691], ["C", "2i", 0.385, 0.0654, 0.7766], ["H", "2i", 0.0236, 0.3497, 0.0797], ["H", "2i", 0.1041, 0.1477, 0.0609], ["H", "2i", 0.0955, 0.3058, 0.3234], ["H", "2i", 0.1929, 0.1053, 0.3014], ["H", "2i", 0.2625, 0.1776, 0.5089], ["H", "2i", 0.2779, 0.6025, 0.8099], ["H", "2i", 0.2866, 0.0117, 0.7628], ["H", "2i", 0.2899, 0.5835, 0.5103], ["H", "2i", 0.324, 0.4021, 0.0374], ["H", "2i", 0.3358, 0.3601, 0.376], ["H", "2i", 0.382, 0.0216, 0.8981], ["H", "2i", 0.4081, 0.2009, 0.016], ["H", "2i", 0.491, 0.1991, 0.4253], ["H", "2i", 0.5148, 0.0271, 0.6934], ["P", "2i", 0.1751, 0.7282, 0.1748], ["N", "2i", 0.2145, 0.8966, 0.5576], ["N", "2i", 0.325, 0.3454, 0.835], ["N", "2i", 0.3378, 0.3307, 0.6029], ["F", "2i", 0.0256, 0.8707, 0.1437], ["F", "2i", 0.0654, 0.5955, 0.1746], ["F", "2i", 0.0743, 0.7118, 0.3653], ["F", "2i", 0.2784, 0.7418, 0.9837], ["F", "2i", 0.2876, 0.8602, 0.1733], ["F", "2i", 0.3271, 0.5851, 0.2052]], "relaxed_in": "r²SCAN+rVV10", "starting_structure": "a measured one from the Crystallography Open Database"}, "ground_state": {"method": "r²SCAN+rVV10", "program": "dft", "energy_above_hull_meV_per_atom": 149, "magnetic_order": "none"}, "notes_on_the_results": {"notes": ["Every transition is moved up by 0.93 eV, which makes the least direct gap 5.78 eV, as in HSE06. The band gap in HSE06 is 5.76 eV, and without phonons nothing is absorbed between the two.", "The transition across r²SCAN+rVV10's least direct gap, at the zone-boundary point k = (0, 0, 0.5), is weak: its Kane energy 2|p|²/m is 0.98 eV, as a mean over polarisations. The first transition at that point whose mean Kane energy is 1 eV or more lies 0.58 eV higher.", "Some polarisation reaches 1 per μm at 5.78 eV, and at 6.99 eV all of them do, a spread of 1.21 eV. The first polarisation lies at 20° from b and the last at 31° from a, 59° apart.", "Up to 13 eV, the mean ε₂, smoothed by 0.1 eV, has 5 peaks, of which the lowest in energy and the most prominent are 1.2 at 6.3 eV, 1.3 at 6.6 eV, 1.9 at 7.4 eV and 2.3 at 9.1 eV.", "The remaining notes are on the crystal's structure and ground state.", "Its volume ends 9% smaller than in the measured structure from which it began. The calculation leaves out thermal and zero-point expansion."]}, "run_times": {"this_property": ["HSE06 single point with band energies (66 atoms, 12 k-points, bands at 6 k-points): 76 s on 16 vCPUs (Intel Xeon).", "r²SCAN+rVV10 single point with independent-particle optics (66 atoms, 36 k-points, 262 bands, k·p interpolation between the k-points): 45 s on 16 vCPUs (AMD EPYC).", "r²SCAN+rVV10 single point with independent-particle optics (66 atoms, 36 k-points, 1 k-point for the optics, 103 empty bands): 62 s on 16 vCPUs (Intel Xeon).", "Together these used 49 vCPU-minutes."]}}